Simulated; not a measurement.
{"formula": "NpCl3", "space_group": "P6_3/m", "property": "relaxed structure and formation energy", "method": {"name": "r²SCAN+U (U = 1 eV on Np)", "program": "dft", "known_error": "On 18 oxides and halides of Np and Pu in our tests, each left out of the fit of its elements' energies, it missed measured formation enthalpies by 0.04 eV per atom on average, but, partly against estimated enthalpies, it put some halides 0.05 to 0.27 too low."}, "notes": ["A learned potential took the relaxation's first steps, and DFT finished it. No distortion of lower symmetry was looked for, except any that an order of spins or orbitals brings, so the crystal may be unstable against one.", "The values with spin–orbit coupling rest on a further run, with no atom moved and the spins started along c. All the others leave it out.", "The hull is built from a list of measured and predicted phases of these elements, in the same method. Most of those were relaxed by a learned potential and then loosely by DFT, which in a few left the potential's cell as it was.", "The energies of the metals with a U, and of O₂, F₂ and Cl₂, each have a shift that is fitted to measured formation enthalpies.", "In our tests on halides, partly against estimated enthalpies, the method favoured trivalent Np too much, by up to 0.25 eV per atom, which bears on the energy above the hull.", "The formation energy is relative to Np's fitted energy and Cl₂'s fitted energy.", "The moments on neptunium are the spins alone, without the orbital moment, which opposes the spin and is usually as large or larger. The real moments on neptunium, and their order, may be quite different, or they may vanish.", "Neptunium has no stable isotope, so this crystal is radioactive.", "The formation energy isn't corrected for spin–orbit coupling.", "In our tests on NpO₂ and PuO₂, the gap in r²SCAN+U was 0.9 to 1.4 eV too narrow (against the measured gaps in McCleskey et al., J. Appl. Phys. 113, 013515, 2013).", "With spin–orbit coupling a gap in r²SCAN+U is usually too narrow, so it needn't be nearer the real one than the gap without.", "r²SCAN+U can choose the wrong magnetic order, or give one to a crystal that really has none."], "caution": "Some of these results are doubtful; see the notes after them.", "structure": {"cell": {"a": 7.478, "c": 4.302}, "sites": [["Np", "2c", "1/3", "2/3", 0.25], ["Cl", "6h", 0.3894, 0.0853, 0.25]], "relaxed_in": "r²SCAN+U (U = 1 eV on Np)", "before_relaxation": {"source": "a measured one from the Crystallography Open Database", "space_group": "P6_3/m", "cell": {"a": 7.405, "c": 4.273}, "sites": [["Np", "2c", "1/3", "2/3", 0.25], ["Cl", "6h", 0.375, 0.083, 0.25]]}}, "values": {"formation_energy_eV_per_atom": -2.461, "energy_above_hull_meV_per_atom": 0, "band_gap_eV": 2.62, "gap_is_direct": false, "least_direct_gap_eV": 2.7, "density_g_per_cm3": 5.47, "volume_Å3_per_atom": 26.04, "magnetic_order": "ferromagnetic", "kind_of_order_is_decided_in_this_method": true, "net_moment_μB_per_formula_unit": 4.0, "band_gap_with_spin_orbit_eV": 2.48, "dimensions_of_bonding": 3, "is_polar": false, "nearest_neighbours_Å": {"Np–Cl": 2.92}, "neighbours": {"Np": "9 Cl (6 at 2.92 and 3 at 2.94 Å) [NpCl₉ tricapped trigonal prism]", "Cl": "3 Np (2 at 2.92 and 1 at 2.94 Å)"}, "lowest_mixture_of_other_formulas": [{"formula": "NpCl4", "space_group": "C2/m", "share_of_atoms": 0.938, "formation_energy_eV_per_atom": -2.055, "structure_is_by_analogy": true}, {"formula": "Np", "share_of_atoms": 0.062}], "energy_above_that_mixture_meV_per_atom": -534}, "measured": ["Measured at an unlisted temperature: a = 7.405 Å and c = 4.273 Å (Nat. Nucl. Energy Ser. Div. Iv. Sec. B 14, 1473, 1949; COD 1536866). The relaxed volume is 2.7% larger. In the measured cell, the relaxed fractional coordinates put every atom within 0.10 Å of its measured place.", "Measurements find no magnetic order, down to 2.7 K, from the magnetic susceptibility (Jones et al., The Journal of Chemical Physics, 1974).", "Measured: density 5.58 g/cm³.", "Measured: density 5.58 g/cm³ (given as specific gravity).", "Measured: formation enthalpy -904.3 kJ/mol (298 K).", "Measured: formation enthalpy -904 kJ/mol (hexagonal, 298 K).", "Measured: volume 25.36 Å³/atom (diffraction)."], "notes_on_the_results": {"notes": ["The NpCl₄ in the mixture lies 8 meV per atom below a measured form, which is in space group I4_1/amd (COD 4031207).", "Another structure of this formula, one built by analogy with a form of NpBr₃, in space group Cmcm, lies 32 meV per atom above the crystal.", "The relaxed crystal is itself among the listed phases, one from the Materials Project, and the Materials Project or the COD lists a sample in its space group.", "The lowest calculated mixture of competing phases rests on the fitted energy of Np, with which that metal's compounds can be off by 1 eV for each of its atoms. Alloys and other metal-rich compounds of Np are left out in r²SCAN+U, and one of them might lower the mixture.", "An order of the f orbitals shifts atoms by up to 0.01 Å, which is averaged out in the structure that is given.", "Occupations of the f shells' natural orbitals, out of 1 for each spin, with U = 1 eV on Np: Np, majority 1.00 × 2, 0.99 × 2, 0.03 × 3 and minority 0.02 × 5, 0.01 × 2. These 5f orbitals are found without spin–orbit coupling, which would mix them, so the real states are combinations of them.", "The electrons with a U may settle in several states, and this is the lowest that a search found in this cell. The orbitals with a U have less symmetry than the starting structure, and the atoms were free to follow.", "The band gap is indirect, from K to Γ. Both edges of the gap belong to the majority spin. The least direct gap within one spin lies at K."]}, "run_times": {"relaxation_and_ground_state": ["r²SCAN+U single point, 10 runs (spin-polarised): from 18 s to 44 s (both of those: 8 atoms, 54 k-points) on 4 vCPUs (AMD EPYC), summing to 4.1 min.", "r²SCAN+U single point, 3 runs (16 atoms, 48 k-points, spin-polarised, light settings): 30 to 38 s each on 16 vCPUs (AMD EPYC), summing to 98 s.", "r²SCAN+U search for the lowest filling of the orbitals, 3 runs (8 atoms, 16 k-points, spin-polarised, light settings): 16 to 45 s each on 4 vCPUs (AMD EPYC), summing to 78 s.", "r²SCAN+U relaxation, 3 runs (8 atoms, 54 k-points, spin-polarised): from 37 s (2 steps) to 1.8 min (5 steps) on 4 vCPUs (AMD EPYC), summing to 4.0 min.", "r²SCAN+U relaxation, 3 runs (spin-polarised, 2 steps): from 41 s (8 atoms, 225 k-points) to 2.1 min (16 atoms, 162 k-points) on 16 vCPUs (AMD EPYC), summing to 3.8 min.", "r²SCAN+U single point with band energies (8 atoms, 324 k-points, bands at 49 k-points, spin-polarised): 37 s on 16 vCPUs (AMD EPYC).", "r²SCAN+U single point with band energies, 2 runs (8 atoms, spin-polarised): 17 s (45 k-points, bands at 9 k-points) and 77 s (324 k-points, bands at 8 k-points) on 4 vCPUs (AMD EPYC).", "r²SCAN+U+SOC single point with band energies (8 atoms, 45 k-points, bands at 9 k-points): 1.8 min on 4 vCPUs (AMD EPYC).", "r²SCAN+U+SOC single point with band energies (8 atoms, 45 k-points, with a search for the band edges over many further k-points): 2.5 min on 16 vCPUs (AMD EPYC).", "Together these used 3.1 vCPU-hours."]}}